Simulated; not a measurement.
{"formula": "LuHCl", "space_group": "R-3m", "property": "pair of antisites", "of": {"defect": "Cl and H on each other's sites", "charge": 0}, "method": {"name": "r²SCAN+rVV10 supercell, relaxed in a fixed cell", "program": "dft", "known_error": "It wasn't checked against measurement; in our tests larger cells changed it by up to 0.52 eV, and may change it by more where the two atoms aren't neighbours or leave their sites."}, "notes": ["Two nearby atoms of unlike elements, from among Cl and H, were exchanged in a supercell of 48 atoms that repeats every 9.6 Å, and all atoms were relaxed in the fixed cell."], "caution": "Some of these results are doubtful; see the notes after them.", "structure": {"cell": {"a": 3.61, "c": 26.827}, "sites": [["Lu", "6c", 0, 0, 0.1182], ["H", "6c", 0, 0, 0.1969], ["Cl", "6c", 0, 0, 0.3891]], "relaxed_in": "r²SCAN+rVV10", "starting_structure": "a calculated one from the Materials Project"}, "values": {"energy_to_exchange_two_nearby_atoms_eV": 4.06}, "ground_state": {"method": "r²SCAN+rVV10", "program": "dft", "energy_above_hull_meV_per_atom": 0, "magnetic_order": "none"}, "notes_on_the_results": {"notes": ["The pair is Cl–H (3.00 Å), whose exchange takes 4.06 eV.", "The mean distance to the atoms that were nearest to each site goes from 2.67 to 2.31 Å with H on Cl's site (3 Lu, which end at 2.10 to 2.44 Å) and from 2.13 to 2.43 Å with Cl on H's site (4 Lu). The distances that shorten by 0.4 Å or more, to under 3.6 Å, are 1 H–Lu from 2.67 to 2.10 Å, 1 Cl–H from 3.00 to 2.60 Å and 2 H–H from 3.00 to 2.58 Å. One H atom moves by 0.7 Å.", "A learned potential (PET-OMat) gave DFT its first guess, and found no other low minimum by pushing the atoms around this pair, leaving aside any in which it goes back. The relaxation kept any symmetry that the pair has, which may be all that stops its atoms from going back."]}, "run_times": {"this_property": ["The learned potential PET-OMat, relaxations of a supercell with an antisite pair (48 atoms, 1 defect position): 27 s on 16 vCPUs (AMD EPYC).", "r²SCAN+rVV10 relaxation in a fixed cell, 2 runs (48 atoms, 3×3×3 k-mesh): 53 s (5 steps) and 65 s (6 steps) on 16 vCPUs (Intel Xeon).", "r²SCAN+rVV10 single point, 2 runs: 29 s (6 atoms, 1,440 k-points) and 3.9 min (48 atoms, 180 k-points) on 16 vCPUs (Intel Xeon).", "r²SCAN+rVV10 single point (6 atoms, 216 k-points): 12 s on 4 vCPUs (Intel Xeon).", "Together these used 1.8 vCPU-hours.", "Its runs, timed or not, include those on the perfect crystal."]}}